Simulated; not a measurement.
{"formula": "V12Fe3Ni", "space_group": "Pmmm", "property": "relaxed structure and formation energy", "method": {"name": "r²SCAN", "program": "dft", "known_error": "On magnetic metals in our tests, it missed measured formation enthalpies by 0.08 eV per atom and volumes by 2% on average. Its competing phases and elements may have used any of our builds. Put on one zero, their energies agreed within 0.13 meV per atom in nine of ten, but about one magnetic run in fifty ended in another state."}, "notes": ["A learned potential took the relaxation's first steps, and DFT finished it. No distortion of lower symmetry was looked for, except any that an order of spins or orbitals brings, so the crystal may be unstable against one.", "The hull is built from a list of measured and predicted phases of these elements, in the same method. Most of those were relaxed by a learned potential and then loosely by DFT, which in a few left the potential's cell as it was.", "In our tests the cohesive energies of 22 transition metals missed by 0.4 eV per atom on average, and a compound carries its elements' errors in proportion.", "The states at the Fermi level are averaged over about 0.1 eV.", "A label such as V1 counts that element's sites, in the structure's order.", "The formation energy is relative to bcc V, ferromagnetic bcc Fe and ferromagnetic fcc Ni.", "Our list of phases has no other structure of this formula, so none was compared.", "r²SCAN puts the magnetic metals Cr, Fe and Co too low in energy beside many of their compounds, so one that has been made can seem unstable, most of all where that element is among its competing phases. In our tests, the formation energies of CoSb, Co₂P, Zr₂Co, HfCo₂, FeGe, FeSi and Cr₃Si lay about 0.1 to 0.2 eV per atom above measured ones, but those of Pt's alloys with Cr or Fe (CrPt₃, FePt, FePt₃ and Fe₃Pt) lay about as far below.", "r²SCAN can give a metal moments that are too large, or that the real one lacks, and can choose the wrong order."], "caution": "Some of these results are doubtful; see the notes after them.", "values": {"formation_energy_eV_per_atom": -0.101, "energy_above_hull_meV_per_atom": 5, "cohesive_energy_eV_per_atom": 4.77, "band_gap_eV": 0.0, "states_at_fermi_level_per_eV_per_atom": 0.67, "unenhanced_sommerfeld_coefficient_mJ_per_K2_per_mol_of_atoms": 1.58, "density_g_per_cm3": 6.96, "volume_Å3_per_atom": 12.49, "magnetic_order": "ferrimagnetic", "kind_of_order_is_decided_in_this_method": false, "net_moment_μB_per_formula_unit": 0.54, "dimensions_of_bonding": 3, "is_polar": false, "nearest_neighbours_Å": {"V–V": 2.3, "V–Fe": 2.58, "V–Ni": 2.6}, "neighbours": {"V1 and V3": "10 V (2 at 2.31 to 2.34 and 8 at 2.83 to 2.84 Å) and 4 Fe at 2.59 to 2.60 Å", "V2 and V4": "10 V (2 at 2.30 to 2.34 and 8 at 2.84 to 2.85 Å), 2 Fe at 2.58 to 2.59 Å and 2 Ni at 2.60 Å", "V5": "10 V (2 at 2.31 to 2.33 and 8 at 2.83 to 2.85 Å), 3 Fe (1 at 2.58 and 2 at 2.59 Å) and 1 Ni at 2.61 Å", "Fe1 and Fe2": "12 V at 2.58 to 2.60 Å [icosahedron]", "Ni": "12 V (8 at 2.60 and 4 at 2.61 Å) [icosahedron]"}, "lowest_mixture_of_other_formulas": [{"formula": "V3Fe", "space_group": "P4/mmm", "share_of_atoms": 0.5, "formation_energy_eV_per_atom": -0.085, "structure_is_by_analogy": true}, {"formula": "V6FeNi", "space_group": "Pm-3", "share_of_atoms": 0.5, "formation_energy_eV_per_atom": -0.128, "structure_is_from": "the Materials Project"}], "energy_above_that_mixture_meV_per_atom": 5}, "structure": {"cell": {"a": 4.64, "b": 4.642, "c": 9.276}, "sites": [["V", "2m", 0, 0.2499, 0], ["V", "2n", 0, 0.2475, 0.5], ["V", "2s", 0.5, 0, 0.1259], ["V", "2s", 0.5, 0, 0.3748], ["V", "4x", 0.2491, 0.5, 0.2487], ["Fe", "1f", 0.5, 0.5, 0], ["Fe", "2q", 0, 0, 0.2514], ["Ni", "1h", 0.5, 0.5, 0.5]], "relaxed_in": "r²SCAN", "before_relaxation": {"source": "a guess, made by putting other elements into another crystal's structure, and relaxing or resizing it with learned potentials", "space_group": "Pmmm", "cell": {"a": 4.625, "b": 4.628, "c": 9.253}, "sites": [["V", "2m", 0, 0.2502, 0], ["V", "2n", 0, 0.2478, 0.5], ["V", "2s", 0.5, 0, 0.1257], ["V", "2s", 0.5, 0, 0.3748], ["V", "4x", 0.2492, 0.5, 0.2481], ["Fe", "1f", 0.5, 0.5, 0], ["Fe", "2q", 0, 0, 0.2498], ["Ni", "1h", 0.5, 0.5, 0.5]]}}, "notes_on_the_results": {"notes": ["The relaxed crystal is itself among the listed phases, one built by analogy with a form of V₁₂NiAl₃.", "The magnetic order is undecided, since the lowest states are too close to rank with confidence."]}, "run_times": {"relaxation_and_ground_state": ["The learned potential PET-OMat, first guess at the structure, which DFT may not use (16 atoms): 11 s on 4 vCPUs (AMD EPYC).", "r²SCAN single point, 2 runs (16 atoms): 37 s (48 k-points, spin-polarised) and 58 s (216 k-points, light settings) on 4 vCPUs (Intel Xeon).", "r²SCAN single point, 27 runs: from 8 s (16 atoms, 216 k-points, spin-polarised, light settings) to 2.5 min (32 atoms, 224 k-points, spin-polarised) on 16 vCPUs, summing to 14 min.", "r²SCAN relaxation, 4 runs (16 atoms, 180 k-points): from 25 s (spin-polarised, 5 steps) to 45 s (spin-polarised, 7 steps) on 16 vCPUs, summing to 2.2 min.", "r²SCAN single point, 2 runs (16 atoms, spin-polarised, light settings): 40 s (196 k-points) and 85 s (216 k-points) on 16 vCPUs.", "r²SCAN single point with band energies (16 atoms, 448 k-points, bands at 203 k-points, spin-polarised): 68 s on 16 vCPUs (Intel Xeon).", "Together these used 5.3 vCPU-hours."]}}